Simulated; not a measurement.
{"pair": "Mn–Lu", "atomic_numbers": [25, 71], "series": ["Short-range repulsion between Mn and another atom", "Short-range repulsion between Lu and another atom"], "about": "The energy of two neutral atoms as they're pushed together, over that of the separate atoms in the same method. It sets how an ion scatters and slows in plasma etching, sputtering and implantation. Each value is that of the lowest electronic state found with the nuclei at rest. A real collision can be too fast to stay in that state, and can eject electrons, and in a solid the neighbours change the last few eV.", "method": "All-electron calculations in PySCF, spin-unrestricted, with scalar relativity (spin-free X2C), Gaussian nuclei, density fitting and no spin–orbit coupling. The basis is Dyall's uncontracted all-electron triple-zeta one, to which we added even-tempered diffuse functions, and d and f functions in its gaps. It has no counterpoise correction. Of the functionals, r²SCAN is the main one, and only ωB97M-V has a term for dispersion.", "search": "At each distance r²SCAN searched the spins and the numbers of filled σ, π, δ and φ orbitals, in the like double-zeta basis, with real orbitals and the symmetry C2v. It moved one electron at a time, tried the neighbouring distances' configurations and orbitals, and tried opposite spins on the two atoms. The other methods ranked up to twelve of its configurations within 2 eV of its lowest, in that basis. Its own lowest few and each of theirs were then run in the triple-zeta basis, where each method gives its lowest. They all start from r²SCAN's orbitals, so they can miss a state that it puts higher or lacks, as where Hartree–Fock would part the two spins further, or slide into another of the same symmetry. No solution's stability was tested, so one may be a saddle point, and too high. For each free atom, up to eight within 2 eV were run in every method. A d-block atom was also run from every high-spin filling of its s and d orbitals, and of their hybrids. Under about 100 eV, Hartree–Fock then made a like search of its own for the pair, and gives the lower of its two results. MP2 and CCSD(T) weren't run on that search's states.", "correlated_methods": "CCSD(T) is unrestricted MP2 in the triple-zeta basis, plus the difference between CCSD(T) and MP2 in the double-zeta one, without its highest empty orbitals. For the pair it's the lowest over the configurations that are lowest in r²SCAN, ωB97M-V or MP2. A run with an amplitude over 0.6 has broken down, and isn't counted, for the pair or for an atom. CCSD(T) also needs the same Hartree–Fock determinant in both bases. So under 100 eV it isn't given where a jump in the difference between their MP2 correlation energies suggests otherwise, as at about 0.2% of points. MP2 and CCSD(T) correlate the outer 30 of the 96 electrons, and are given only at distances where a gap still lies between those and the rest. In MP2 tests of four heavy pairs that freeze shallow shells, that raised the repulsion by up to 4% at 20 to 110 eV, and by up to 16% at a few eV.", "formulas": "ZBL, Kr–C and Molière aren't calculations of this pair. They're the general screened Coulomb formulas that simulators of sputtering and implantation use, with the last two on Firsov's screening length, as in SDTrimSP's manual (Mutzke et al., report IPP 2019-02).", "numerical_checks": "A sample of 89 pairs was searched again, about twice as widely. Atoms with open d shells are the hardest to search, and there is one such atom in 39 of those pairs, and two in 14. Of the sample's 1845 distances, the second search was over 0.05 eV lower at 5 (at worst by 0.08 eV, for Mg–La at 2.2 Å, or 4% of its energy of 2.11 eV), and the first at 4 (at worst by 0.12 eV, for Br–Zr at 2 Å, or 7.1% of its energy of -1.67 eV). At 24 test geometries of 12 pairs, a much finer grid, exact integrals on the same density, and dropping fewer nearly dependent functions each moved r²SCAN's repulsion by at most 0.004 eV, and at most 0.7%.", "lab_check": "This sort of pair hasn't been checked against measurements, which we have only for pairs of noble gases. Pairs of noble gases missed our check against 26 curves of 14 pairs, which were fitted to the scattering of fast beams between 1954 and 1974, and mostly come from one review (Leonas, Sov. Phys. Usp. 15, 266 (1973)). At the middles of those curves, from 0.4 to 78 eV, r²SCAN's closest approach is off by a mean 5.4% (the mark was 5%, the signed mean is +3.7% and the worst 13%), CCSD(T)'s by 5.4% and the ZBL formula's by 9.7%. In its changes between pairs, of a mean 0.61 Å, r²SCAN is off by 21% (the mark was a third), with the right sign in 219 of the 222 over 0.1 Å.", "doubts": ["Some of these results are doubtful; see the notes after them."], "free_atoms_in_r²SCAN": {"Mn": {"spin": 5, "highest_filled_level_eV": -4.55}, "Lu": {"spin": 1, "highest_filled_level_eV": -2.62}}, "energies_eV": [{"distance_Å": 0.3, "r²SCAN": 9792.1, "LDA": 9774.1, "PBE0": 9787.1, "ωB97M-V": 9792.0, "Hartree–Fock": 9789.7, "MP2": 9795.9, "CCSD(T)": 9793.9, "ZBL": 10741.1, "Kr–C": 10012.6, "Molière": 10684.7}, {"distance_Å": 0.35, "r²SCAN": 6500.7, "LDA": 6485.9, "PBE0": 6497.0, "ωB97M-V": 6501.2, "Hartree–Fock": 6499.5, "MP2": 6506.5, "CCSD(T)": 6504.4, "ZBL": 7188.0, "Kr–C": 6676.6, "Molière": 7460.2}, {"distance_Å": 0.4, "r²SCAN": 4396.4, "LDA": 4384.5, "PBE0": 4393.7, "ωB97M-V": 4397.0, "Hartree–Fock": 4395.3, "MP2": 4401.1, "CCSD(T)": 4399.4, "ZBL": 4979.1, "Kr–C": 4598.1, "Molière": 5370.1}, {"distance_Å": 0.45, "r²SCAN": 3040.4, "LDA": 3030.6, "PBE0": 3038.8, "ωB97M-V": 3041.3, "Hartree–Fock": 3041.0, "ZBL": 3545.6, "Kr–C": 3250.3, "Molière": 3950.2}, {"distance_Å": 0.5, "r²SCAN": 2159.4, "LDA": 2151.1, "PBE0": 2158.5, "ωB97M-V": 2160.6, "Hartree–Fock": 2161.5, "ZBL": 2582.0, "Kr–C": 2347.8, "Molière": 2952.4}, {"distance_Å": 0.6, "r²SCAN": 1157.8, "LDA": 1151.3, "PBE0": 1157.9, "ωB97M-V": 1159.6, "Hartree–Fock": 1163.4, "ZBL": 1442.9, "Kr–C": 1290.2, "Molière": 1705.7}, {"distance_Å": 0.7, "r²SCAN": 638.8, "LDA": 633.3, "PBE0": 639.8, "ωB97M-V": 641.4, "Hartree–Fock": 648.4, "ZBL": 849.8, "Kr–C": 747.6, "Molière": 1016.7}, {"distance_Å": 0.8, "r²SCAN": 354.4, "LDA": 349.9, "PBE0": 355.8, "ωB97M-V": 357.1, "Hartree–Fock": 365.1, "MP2": 353.1, "CCSD(T)": 357.5, "ZBL": 520.4, "Kr–C": 450.2, "Molière": 619.3}, {"distance_Å": 0.9, "r²SCAN": 201.1, "LDA": 197.3, "PBE0": 202.7, "ωB97M-V": 203.7, "Hartree–Fock": 212.3, "MP2": 198.9, "CCSD(T)": 203.8, "ZBL": 328.7, "Kr–C": 279.0, "Molière": 383.3}, {"distance_Å": 1.0, "r²SCAN": 117.3, "LDA": 113.8, "PBE0": 118.9, "ωB97M-V": 119.8, "Hartree–Fock": 129.2, "MP2": 114.3, "CCSD(T)": 119.8, "ZBL": 212.9, "Kr–C": 176.5, "Molière": 240.3}, {"distance_Å": 1.1, "r²SCAN": 69.61, "LDA": 66.21, "PBE0": 71.27, "ωB97M-V": 72.04, "Hartree–Fock": 82.09, "MP2": 66.08, "CCSD(T)": 72.07, "ZBL": 141.0, "Kr–C": 113.5, "Molière": 152.1}, {"distance_Å": 1.2, "r²SCAN": 41.46, "LDA": 38.13, "PBE0": 43.12, "ωB97M-V": 43.82, "Hartree–Fock": 54.26, "MP2": 37.46, "CCSD(T)": 43.82, "ZBL": 95.22, "Kr–C": 73.87, "Molière": 97.12}, {"distance_Å": 1.3, "r²SCAN": 24.58, "LDA": 21.31, "PBE0": 26.21, "ωB97M-V": 26.87, "Hartree–Fock": 36.5, "MP2": 20.18, "CCSD(T)": 26.79, "ZBL": 65.46, "Kr–C": 48.53, "Molière": 62.44}, {"distance_Å": 1.4, "r²SCAN": 14.57, "LDA": 11.38, "PBE0": 16.18, "ωB97M-V": 16.8, "Hartree–Fock": 25.4, "MP2": 10.18, "CCSD(T)": 16.62, "ZBL": 45.75, "Kr–C": 32.13, "Molière": 40.38}, {"distance_Å": 1.5, "r²SCAN": 8.34, "LDA": 5.741, "PBE0": 9.822, "ωB97M-V": 10.62, "Hartree–Fock": 17.78, "MP2": 5.317, "CCSD(T)": 10.78, "ZBL": 32.45, "Kr–C": 21.4, "Molière": 26.25}, {"distance_Å": 1.6, "r²SCAN": 4.676, "LDA": 2.208, "PBE0": 6.115, "ωB97M-V": 6.885, "Hartree–Fock": 12.84, "MP2": 3.384, "CCSD(T)": 7.02, "ZBL": 23.34, "Kr–C": 14.33, "Molière": 17.14}, {"distance_Å": 1.8, "r²SCAN": 1.353, "LDA": -0.886, "PBE0": 2.427, "ωB97M-V": 3.082, "Hartree–Fock": 7.058, "MP2": 0.891, "CCSD(T)": 3.192, "ZBL": 12.5, "Kr–C": 6.508, "Molière": 7.39}, {"distance_Å": 2.0, "r²SCAN": -0.083, "LDA": -1.814, "PBE0": 0.798, "ωB97M-V": 1.392, "Hartree–Fock": 3.989, "MP2": 0.313, "CCSD(T)": 1.517, "ZBL": 6.966, "Kr–C": 2.994, "Molière": 3.226}, {"distance_Å": 2.2, "r²SCAN": -0.823, "LDA": -1.925, "PBE0": -0.029, "ωB97M-V": 0.644, "Hartree–Fock": 2.174, "MP2": 1.566, "CCSD(T)": 0.726, "ZBL": 4.002, "Kr–C": 1.392, "Molière": 1.423}], "closest_approach": {"about": "The turning point of a head-on collision with that energy in the centre-of-mass frame, by interpolating each method's energies.", "values": [{"energy_eV": 1, "distance_Å": {"r²SCAN": 1.837, "LDA": 1.654, "PBE0": 1.97, "ωB97M-V": 2.085, "CCSD(T)": 2.113, "ZBL": 2.737, "Kr–C": 2.287, "Molière": 2.287}, "formulas'_errors_in_%_of_r²SCAN's_distance": {"ZBL": 49.0, "Kr–C": 24.5, "Molière": 24.5}, "of_the_methods_but_Hartree–Fock": {"spread_in_%_of_r²SCAN's_distance": 25.0, "against_ZBL": "all stop the atoms closer together"}}, {"energy_eV": 3, "distance_Å": {"r²SCAN": 1.678, "LDA": 1.572, "PBE0": 1.756, "ωB97M-V": 1.807, "Hartree–Fock": 2.095, "MP2": 1.621, "CCSD(T)": 1.816, "ZBL": 2.308, "Kr–C": 1.999, "Molière": 2.018}, "formulas'_errors_in_%_of_r²SCAN's_distance": {"ZBL": 37.5, "Kr–C": 19.2, "Molière": 20.3}, "of_the_methods_but_Hartree–Fock": {"spread_in_%_of_r²SCAN's_distance": 14.6, "against_ZBL": "all stop the atoms closer together"}}, {"energy_eV": 10, "distance_Å": {"r²SCAN": 1.468, "LDA": 1.42, "PBE0": 1.496, "ωB97M-V": 1.514, "Hartree–Fock": 1.681, "MP2": 1.403, "CCSD(T)": 1.517, "ZBL": 1.875, "Kr–C": 1.691, "Molière": 1.728}, "formulas'_errors_in_%_of_r²SCAN's_distance": {"ZBL": 27.7, "Kr–C": 15.2, "Molière": 17.7}, "of_the_methods_but_Hartree–Fock": {"spread_in_%_of_r²SCAN's_distance": 7.8, "against_ZBL": "all stop the atoms closer together"}}, {"energy_eV": 30, "distance_Å": {"r²SCAN": 1.262, "LDA": 1.242, "PBE0": 1.273, "ωB97M-V": 1.277, "Hartree–Fock": 1.353, "MP2": 1.237, "CCSD(T)": 1.277, "ZBL": 1.523, "Kr–C": 1.417, "Molière": 1.469}, "formulas'_errors_in_%_of_r²SCAN's_distance": {"ZBL": 20.7, "Kr–C": 12.3, "Molière": 16.4}, "of_the_methods_but_Hartree–Fock": {"spread_in_%_of_r²SCAN's_distance": 3.2, "against_ZBL": "all stop the atoms closer together"}}, {"energy_eV": 100, "distance_Å": {"r²SCAN": 1.03, "LDA": 1.024, "PBE0": 1.033, "ωB97M-V": 1.035, "Hartree–Fock": 1.055, "MP2": 1.024, "CCSD(T)": 1.035, "ZBL": 1.187, "Kr–C": 1.129, "Molière": 1.193}, "formulas'_errors_in_%_of_r²SCAN's_distance": {"ZBL": 15.2, "Kr–C": 9.6, "Molière": 15.8}, "of_the_methods_but_Hartree–Fock": {"spread_in_%_of_r²SCAN's_distance": 1.1, "against_ZBL": "all stop the atoms closer together"}}, {"energy_eV": 300, "distance_Å": {"r²SCAN": 0.829, "LDA": 0.827, "PBE0": 0.83, "ωB97M-V": 0.831, "Hartree–Fock": 0.835, "MP2": 0.829, "CCSD(T)": 0.832, "ZBL": 0.921, "Kr–C": 0.884, "Molière": 0.952}, "formulas'_errors_in_%_of_r²SCAN's_distance": {"ZBL": 11.0, "Kr–C": 6.7, "Molière": 14.9}, "of_the_methods_but_Hartree–Fock": {"spread_in_%_of_r²SCAN's_distance": 0.6, "against_ZBL": "all stop the atoms closer together"}}, {"energy_eV": 1000, "distance_Å": {"r²SCAN": 0.624, "LDA": 0.623, "PBE0": 0.624, "ωB97M-V": 0.625, "Hartree–Fock": 0.625, "ZBL": 0.668, "Kr–C": 0.646, "Molière": 0.703}, "formulas'_errors_in_%_of_r²SCAN's_distance": {"ZBL": 7.0, "Kr–C": 3.4, "Molière": 12.6}, "of_the_methods_but_Hartree–Fock": {"spread_in_%_of_r²SCAN's_distance": 0.2, "against_ZBL": "all stop the atoms closer together"}}, {"energy_eV": 3000, "distance_Å": {"r²SCAN": 0.4519, "LDA": 0.4514, "PBE0": 0.4518, "ωB97M-V": 0.4519, "Hartree–Fock": 0.4519, "ZBL": 0.4759, "Kr–C": 0.462, "Molière": 0.4972}, "formulas'_errors_in_%_of_r²SCAN's_distance": {"ZBL": 5.3, "Kr–C": 2.2, "Molière": 10.0}, "of_the_methods_but_Hartree–Fock": {"spread_in_%_of_r²SCAN's_distance": 0.1, "against_ZBL": "all stop the atoms closer together"}}]}, "momentum_transfer_cross_section": {"about": "The classical scattering integral of 1 − cos θ over the impact area, at that energy in the centre-of-mass frame, by our own quadrature. A calculated curve counts only where it's positive, so the pair's attraction is left out. The nuclear stopping is the energy that the moving atom loses to one at rest, integrated over the impact area, and so is that area times half its loss in a head-on collision. It's for the elements' mean masses, and leaves out electronic stopping.", "values": [{"energy_eV": 100, "area_Å²": {"r²SCAN": 3.78, "LDA": 3.74, "PBE0": 3.81, "ZBL": 5.14, "Kr–C": 4.6, "Molière": 5.07}, "formulas'_errors_in_%_of_r²SCAN's_area": {"ZBL": 35.8, "Kr–C": 21.6, "Molière": 33.9}, "nuclear_stopping": {"Mn on Lu": {"energy_in_the_laboratory_eV": 131, "eV_Å²": {"r²SCAN": 181.0, "ZBL": 246.0}}, "Lu on Mn": {"energy_in_the_laboratory_eV": 418, "eV_Å²": {"r²SCAN": 576.0, "ZBL": 782.0}}}}, {"energy_eV": 300, "area_Å²": {"r²SCAN": 2.5, "LDA": 2.49, "PBE0": 2.5, "ZBL": 3.16, "Kr–C": 2.91, "Molière": 3.32}, "formulas'_errors_in_%_of_r²SCAN's_area": {"ZBL": 26.4, "Kr–C": 16.3, "Molière": 32.9}, "nuclear_stopping": {"Mn on Lu": {"energy_in_the_laboratory_eV": 394, "eV_Å²": {"r²SCAN": 358.0, "ZBL": 453.0}}, "Lu on Mn": {"energy_in_the_laboratory_eV": 1255, "eV_Å²": {"r²SCAN": 1140.0, "ZBL": 1440.0}}}}, {"energy_eV": 1000, "area_Å²": {"r²SCAN": 1.47, "LDA": 1.47, "PBE0": 1.47, "ZBL": 1.73, "Kr–C": 1.61, "Molière": 1.9}, "formulas'_errors_in_%_of_r²SCAN's_area": {"ZBL": 17.0, "Kr–C": 9.0, "Molière": 28.8}, "nuclear_stopping": {"Mn on Lu": {"energy_in_the_laboratory_eV": 1314, "eV_Å²": {"r²SCAN": 705.0, "ZBL": 825.0}}, "Lu on Mn": {"energy_in_the_laboratory_eV": 4185, "eV_Å²": {"r²SCAN": 2240.0, "ZBL": 2630.0}}}}, {"energy_eV": 3000, "area_Å²": {"r²SCAN": 0.813, "LDA": 0.812, "PBE0": 0.813, "ZBL": 0.912, "Kr–C": 0.857, "Molière": 1.01}, "formulas'_errors_in_%_of_r²SCAN's_area": {"ZBL": 12.2, "Kr–C": 5.4, "Molière": 24.3}, "nuclear_stopping": {"Mn on Lu": {"energy_in_the_laboratory_eV": 3942, "eV_Å²": {"r²SCAN": 1170.0, "ZBL": 1310.0}}, "Lu on Mn": {"energy_in_the_laboratory_eV": 12554, "eV_Å²": {"r²SCAN": 3710.0, "ZBL": 4160.0}}}}]}, "electronic_states": {"about": "In r²SCAN. The screening is the energy as a share of the bare nuclei's repulsion. The spin is the excess of electrons with one spin over those with the other, or 2S. Where S² is well over S(S + 1), the determinant mixes several spin states, and its spin needn't be the true ground state's. Other methods' spins are given where their lowest configuration's differs. A dipole is positive if the second atom's end is. The next configuration's energy is over the lowest's, and is given only where one that was run lies within 1 eV. It has to differ in its numbers of σ, π, δ or φ electrons, or of doubly filled orbitals.", "values": [{"distance_Å": 0.3, "screening": 0.115, "electrons": "35 σ, 41 π, 16 δ, 4 φ", "spin": 2, "S²": 2.02, "highest_filled_level_eV": -4.47, "dipole_D": -0.63, "spin_in_other_methods": {"LDA": 0, "PBE0": 0, "ωB97M-V": 0, "MP2": 0, "CCSD(T)": 0}, "next_configuration_eV": 0.13, "starts_tried": 14}, {"distance_Å": 0.35, "screening": 0.089, "electrons": "35 σ, 41 π, 16 δ, 4 φ", "spin": 2, "S²": 2.01, "highest_filled_level_eV": -4.74, "dipole_D": 1.83, "spin_in_other_methods": {"LDA": 0, "PBE0": 0, "ωB97M-V": 0, "Hartree–Fock": 0, "MP2": 0, "CCSD(T)": 0}, "next_configuration_eV": 0.05, "starts_tried": 14}, {"distance_Å": 0.4, "screening": 0.0688, "electrons": "36 σ, 40 π, 16 δ, 4 φ", "spin": 0, "S²": 0.0, "highest_filled_level_eV": -6.0, "dipole_D": 1.35, "next_configuration_eV": 0.25, "starts_tried": 15}, {"distance_Å": 0.45, "screening": 0.0535, "electrons": "36 σ, 40 π, 16 δ, 4 φ", "spin": 0, "S²": 0.0, "highest_filled_level_eV": -5.53, "dipole_D": -2.0, "starts_tried": 12}, {"distance_Å": 0.5, "screening": 0.0422, "electrons": "36 σ, 40 π, 16 δ, 4 φ", "spin": 0, "S²": 0.0, "highest_filled_level_eV": -5.07, "dipole_D": -3.08, "starts_tried": 8}, {"distance_Å": 0.6, "screening": 0.0272, "electrons": "36 σ, 40 π, 16 δ, 4 φ", "spin": 0, "S²": 0.0, "highest_filled_level_eV": -4.56, "dipole_D": -3.7, "starts_tried": 8}, {"distance_Å": 0.7, "screening": 0.0175, "electrons": "36 σ, 40 π, 16 δ, 4 φ", "spin": 0, "S²": 0.0, "highest_filled_level_eV": -5.33, "dipole_D": -2.64, "starts_tried": 5}, {"distance_Å": 0.8, "screening": 0.0111, "electrons": "36 σ, 40 π, 16 δ, 4 φ", "spin": 0, "S²": 0.0, "highest_filled_level_eV": -4.73, "dipole_D": -1.47, "starts_tried": 6}, {"distance_Å": 0.9, "screening": 0.00708, "electrons": "36 σ, 40 π, 16 δ, 4 φ", "spin": 0, "S²": 0.0, "highest_filled_level_eV": -4.24, "dipole_D": -1.14, "starts_tried": 7}, {"distance_Å": 1.0, "screening": 0.00459, "electrons": "36 σ, 40 π, 16 δ, 4 φ", "spin": 0, "S²": 0.0, "highest_filled_level_eV": -3.93, "dipole_D": -0.91, "starts_tried": 10}, {"distance_Å": 1.1, "screening": 0.003, "electrons": "36 σ, 40 π, 16 δ, 4 φ", "spin": 0, "S²": 0.0, "highest_filled_level_eV": -3.71, "dipole_D": -0.61, "starts_tried": 14}, {"distance_Å": 1.2, "screening": 0.00195, "electrons": "36 σ, 40 π, 16 δ, 4 φ", "spin": 0, "S²": 0.0, "highest_filled_level_eV": -3.6, "dipole_D": -0.22, "spin_in_other_methods": {"Hartree–Fock": 2}, "starts_tried": 14}, {"distance_Å": 1.3, "screening": 0.00125, "electrons": "36 σ, 40 π, 16 δ, 4 φ", "spin": 0, "S²": 0.0, "highest_filled_level_eV": -3.07, "dipole_D": 0.22, "spin_in_other_methods": {"Hartree–Fock": 2}, "next_configuration_eV": 0.9, "starts_tried": 15}, {"distance_Å": 1.4, "screening": 0.000798, "electrons": "36 σ, 40 π, 16 δ, 4 φ", "spin": 0, "S²": 0.0, "highest_filled_level_eV": -2.68, "dipole_D": 0.66, "spin_in_other_methods": {"Hartree–Fock": 4}, "next_configuration_eV": 0.16, "starts_tried": 18}, {"distance_Å": 1.5, "screening": 0.000489, "electrons": "37 σ, 40 π, 15 δ, 4 φ", "spin": 2, "S²": 2.02, "highest_filled_level_eV": -3.44, "dipole_D": 1.17, "spin_in_other_methods": {"Hartree–Fock": 4, "MP2": 0, "CCSD(T)": 0}, "next_configuration_eV": 0.52, "starts_tried": 18}, {"distance_Å": 1.6, "screening": 0.000293, "electrons": "37 σ, 40 π, 15 δ, 4 φ", "spin": 2, "S²": 2.04, "highest_filled_level_eV": -3.31, "dipole_D": 1.15, "spin_in_other_methods": {"Hartree–Fock": 4, "MP2": 0}, "next_configuration_eV": 0.67, "starts_tried": 19}, {"distance_Å": 1.8, "screening": 9.53e-05, "electrons": "38 σ, 40 π, 14 δ, 4 φ", "spin": 2, "S²": 2.59, "highest_filled_level_eV": -3.11, "dipole_D": -0.18, "spin_in_other_methods": {"ωB97M-V": 4, "Hartree–Fock": 4, "MP2": 0}, "next_configuration_eV": 0.18, "starts_tried": 22}, {"distance_Å": 2.0, "screening": -6.5e-06, "electrons": "38 σ, 40 π, 14 δ, 4 φ", "spin": 4, "S²": 6.32, "highest_filled_level_eV": -3.57, "dipole_D": 1.0, "spin_in_other_methods": {"LDA": 2, "MP2": 0}, "next_configuration_eV": 0.2, "starts_tried": 21}, {"distance_Å": 2.2, "screening": -7.08e-05, "electrons": "38 σ, 40 π, 14 δ, 4 φ", "spin": 4, "S²": 6.66, "highest_filled_level_eV": -3.71, "dipole_D": 1.17, "next_configuration_eV": 0.7, "starts_tried": 25}]}, "convergence_with_the_basis": [{"distance_Å": 0.45, "r²SCAN_eV": {"double_zeta": 3080.8, "triple_zeta": 3040.4, "quadruple_zeta": 3036.8}, "triple_over_quadruple_in_%": 0.1}, {"distance_Å": 0.8, "r²SCAN_eV": {"double_zeta": 362.2, "triple_zeta": 354.4, "quadruple_zeta": 353.4}, "triple_over_quadruple_in_%": 0.3}, {"distance_Å": 1.3, "r²SCAN_eV": {"double_zeta": 24.84, "triple_zeta": 24.58, "quadruple_zeta": 24.42}, "triple_over_quadruple_in_%": 0.7}, {"distance_Å": 1.6, "r²SCAN_eV": {"double_zeta": 4.683, "triple_zeta": 4.676, "quadruple_zeta": 4.627}, "triple_over_quadruple_in_%": 1.1}], "against_VASP": {"about": "How close VASP's PAW files can come. These are other runs than those above: r²SCAN without spin and with Fermi smearing of 0.3 eV, for the pair and its atoms, so that both codes treat spin and occupations alike. The values are free energies. VASP had its PBE-made files, a cubic box of 11 Å and the stated cutoff. Its error is against PySCF with all electrons, and includes those of its frozen cores, its overlapping spheres, its cutoff and its box, and that of PySCF's basis. The box's reached 3.5% in tests with Cs, at 3 eV. VASP's error is given as a percentage only where the all-electron repulsion is over 3 eV. A null is a run that didn't converge or finish, as VASP's may not where its spheres overlap far.", "values": [{"distance_Å": 1.0, "all_electrons_eV": 112.8, "VASP_eV": {"Mn and Lu_3 at 400 eV": 75.87, "Mn_pv and Lu at 400 eV": 196.0, "Mn_sv_GW and Lu at 900 eV": 262.6}, "error_in_%": {"Mn and Lu_3 at 400 eV": -32.8, "Mn_pv and Lu at 400 eV": 73.7, "Mn_sv_GW and Lu at 900 eV": 132.7}}, {"distance_Å": 1.1, "all_electrons_eV": 65.15, "VASP_eV": {"Mn and Lu_3 at 400 eV": 45.15, "Mn_pv and Lu at 400 eV": 114.7, "Mn_sv_GW and Lu at 900 eV": 154.7}, "error_in_%": {"Mn and Lu_3 at 400 eV": -30.7, "Mn_pv and Lu at 400 eV": 76.0, "Mn_sv_GW and Lu at 900 eV": 137.5}}, {"distance_Å": 1.2, "all_electrons_eV": 36.96, "VASP_eV": {"Mn and Lu_3 at 400 eV": 25.62, "Mn_pv and Lu at 400 eV": 66.73, "Mn_sv_GW and Lu at 900 eV": 86.01}, "error_in_%": {"Mn and Lu_3 at 400 eV": -30.7, "Mn_pv and Lu at 400 eV": 80.5, "Mn_sv_GW and Lu at 900 eV": 132.7}}, {"distance_Å": 1.3, "all_electrons_eV": 19.99, "VASP_eV": {"Mn and Lu_3 at 400 eV": 13.53, "Mn_pv and Lu at 400 eV": 36.51, "Mn_sv_GW and Lu at 900 eV": 44.47}, "error_in_%": {"Mn and Lu_3 at 400 eV": -32.3, "Mn_pv and Lu at 400 eV": 82.6, "Mn_sv_GW and Lu at 900 eV": 122.4}}, {"distance_Å": 1.4, "all_electrons_eV": 9.812, "VASP_eV": {"Mn and Lu_3 at 400 eV": 6.255, "Mn_pv and Lu at 400 eV": 18.53, "Mn_sv_GW and Lu at 900 eV": 21.12}, "error_in_%": {"Mn and Lu_3 at 400 eV": -36.3, "Mn_pv and Lu at 400 eV": 88.9, "Mn_sv_GW and Lu at 900 eV": 115.2}}, {"distance_Å": 1.5, "all_electrons_eV": 3.824, "VASP_eV": {"Mn and Lu_3 at 400 eV": 1.98, "Mn_pv and Lu at 400 eV": 8.533, "Mn_sv_GW and Lu at 900 eV": 8.857}, "error_in_%": {"Mn and Lu_3 at 400 eV": -48.2, "Mn_pv and Lu at 400 eV": 123.1, "Mn_sv_GW and Lu at 900 eV": 131.6}}, {"distance_Å": 1.6, "all_electrons_eV": 0.393, "VASP_eV": {"Mn and Lu_3 at 400 eV": -0.483, "Mn_pv and Lu at 400 eV": 3.075, "Mn_sv_GW and Lu at 900 eV": 2.64}}, {"distance_Å": 1.8, "all_electrons_eV": -2.587, "VASP_eV": {"Mn and Lu_3 at 400 eV": -2.744, "Mn_pv and Lu at 400 eV": -1.698, "Mn_sv_GW and Lu at 900 eV": -2.107}}, {"distance_Å": 2.0, "all_electrons_eV": -3.379, "VASP_eV": {"Mn and Lu_3 at 400 eV": -3.463, "Mn_pv and Lu at 400 eV": -3.128, "Mn_sv_GW and Lu at 900 eV": -3.245}}, {"distance_Å": 2.2, "all_electrons_eV": null, "VASP_eV": {"Mn and Lu_3 at 400 eV": -3.401, "Mn_pv and Lu at 400 eV": -3.244, "Mn_sv_GW and Lu at 900 eV": -3.278}}]}, "notes_on_the_results": {"doubts": ["At 1.6, 1.8 Å a coupled-cluster amplitude is over 0.25, so one determinant describes the pair poorly, and MP2 and CCSD(T) are less sure there.", "At 1.2, 1.3, 1.4, 1.5, 1.6, 1.8 Å MP2 is over 1.5 eV and over 10% from CCSD(T), so its second order isn't enough there."]}, "run_times": ["a free atom's levels in PySCF, in r²SCAN and then Hartree–Fock, to choose its frozen core, 2 runs (1 atoms): 7 to 18 s each on 16 vCPUs (AMD EPYC).", "all-electron runs of a free atom in PySCF: a search of its configurations in r²SCAN, and then LDA, PBE0, ωB97M-V, Hartree–Fock, MP2 and CCSD(T), 2 runs (1 atoms): 27 to 147 s each on 16 vCPUs (AMD EPYC).", "all-electron runs of the pair at each distance in PySCF: a search of its configurations in r²SCAN, and then LDA, PBE0, ωB97M-V, Hartree–Fock, MP2 and CCSD(T) (2 atoms): 9,645 s on 32 vCPUs (AMD EPYC).", "a search of the pair's configurations, in all-electron Hartree–Fock in PySCF (2 atoms): 9,498 s on 16 vCPUs (AMD EPYC).", "all-electron runs of a free atom in PySCF, from each high-spin filling of its s and d orbitals: r²SCAN, LDA, PBE0, ωB97M-V, Hartree–Fock, MP2 and CCSD(T), 2 runs (1 atoms): 72 to 289 s each on 16 vCPUs (AMD EPYC, Intel Xeon).", "all-electron r²SCAN single points without spin in PySCF, of the pair and its atoms (2 atoms): 312 s on 16 vCPUs (AMD EPYC)."]}